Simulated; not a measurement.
{"formula": "ThIrAl", "space_group": "P-62m", "property": "vacancy", "of": {"defect": "Ir vacancy", "site": ["Ir", "2d", "1/3", "2/3", 0.5], "charge": 0}, "method": {"name": "r²SCAN supercell, relaxed in a fixed cell", "program": "dft", "known_error": "In 25 pure metals the vacancy's energy was 0.3 eV from the measured one on average and up to 1.1 eV off; no alloy or metallic compound was checked, and of magnetic compounds only two oxides, whose O vacancies were 0.3 and 0.9 eV too high."}, "notes": ["It is in a supercell of 54 atoms that repeats every 11.0 Å.", "In the compound the chemical potential of Ir is at most its element's, and wherever it is lower, the vacancy costs less by as much.", "An element's sites are numbered in the order in which the structure lists them.", "The values leave out spin–orbit coupling."], "caution": "The crystal's structure or ground state is in some doubt; see the notes after the results.", "values": {"formation_energy_with_its_atom_put_in_its_element_eV": 2.73, "the_same_with_no_atom_moved_eV": 2.9, "element_as": "fcc Ir (space group Fm-3m)", "change_of_net_moment_muB": 0.0}, "structure": {"cell": {"a": 7.183, "c": 4.159}, "sites": [["Th", "3f", 0.4206, 0, 0], ["Ir", "1a", 0, 0, 0], ["Ir", "2d", "1/3", "2/3", 0.5], ["Al", "3g", 0.7734, 0, 0.5]], "relaxed_in": "r²SCAN", "starting_structure": "a calculated one from the Materials Project"}, "ground_state": {"method": "r²SCAN", "program": "dft", "energy_above_hull_meV_per_atom": 0, "magnetic_order": "none"}, "notes_on_the_results": {"notes": ["Of the sites that DFT relaxed, the cheapest is Ir2.", "Relaxing moves the nearest atoms: 3 Al by 0.11 Å outwards; 6 Th by under 0.01 Å.", "A learned potential (PET-OMat) gave DFT its first guess, and found no other low minimum by pushing the atoms around this vacancy. A further site was relaxed only with that potential, which puts Ir1 higher, though it can misrank them.", "The remaining notes are on the crystal's structure and ground state.", "Learned potentials relaxed some other structures of this formula and put them higher, and DFT didn't calculate them, so one may still be lower."]}, "run_times": {"this_property": ["The learned potential PET-OMat, relaxations of a supercell with a vacancy (53 atoms, 2 defect positions): 37 s on 16 vCPUs (AMD EPYC).", "r²SCAN relaxation in a fixed cell, 2 runs (3×3×3 k-mesh, 4 steps): 80 s (53 atoms) and 1.7 min (54 atoms) on 16 vCPUs (Intel Xeon).", "r²SCAN single point, 5 runs: from 36 s (53 atoms, 3×3×3 k-mesh) to 1.7 min (53 atoms, 3×3×3 k-mesh, spin-polarised) on 16 vCPUs, summing to 5.9 min.", "r²SCAN single point (9 atoms, 162 k-points): 20 s on 4 vCPUs (Intel Xeon).", "Together these used 2.6 vCPU-hours.", "Its runs, timed or not, include those on the perfect crystal, but not any shared ones behind its element's energy."]}}